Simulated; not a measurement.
{"film": "amorphous In–Ga–Zn oxide (In:Ga:Zn = 2:1:3)", "defect": "one added H", "series": "Added H atoms in amorphous In–Ga–Zn oxide (In:Ga:Zn = 2:1:3), from site to site", "method": "Plane-wave PAW DFT in our DFT code, at the one k-point (¼, ¼, ¼) and at the film's own fixed lattice. r²SCAN found the structures, with the middle of a smooth cutoff at 330 eV in the searches and then at 540 eV. HSE06, DD-PBE0 and HISS are single points at those structures, at 510 eV. DD-PBE0 has 1/ε∞ = 0.26 of exact exchange, by the film's calculated ε∞, and HISS is a double range-separated hybrid. An even number of electrons was relaxed without spin, and then tested for a lower magnetic state in r²SCAN, but in the hybrids only at saddles with a narrow gap. \"HSE06, relaxed\" is no single point, but has each structure converged again in HSE06. At each charge DFT relaxed starting structures about the site, and for a full shell that stayed there a learned potential proposed more. The lowest form at the site was taken, which needn't be the lowest in the cell. Where hops were searched, it then settled, step by step, into any lower minimum that it reaches with its electrons kept, either over less than 0.2 eV or, if that minimum is no hop away, by a way no higher than its lowest hop. Values are for the settled form unless they say otherwise. H was searched throughout one sphere, of radius 3.5 Å about an O, so its forms lie at different places. At +1 it's a hydroxyl. At −1 it was searched as H⁻ on metal, and separately as a hydroxyl beside two electrons that metals trap within 4.2 Å of the H, and a level takes the lower of those in each method unless it says otherwise. That second search mostly began by drawing two metals together as the O between them made way. It had no learned potential, hops or settling, so how fast its form arises is unknown, and charge 0 wasn't started from it. A formation energy has the Fermi level at the conduction edge, counts O from ½O₂ and H from ½H₂ at rest, and has Kumagai and Oba's correction for a charge's images. A level (q/q′) is the Fermi level at which those charges tie. Levels are counted from the same method's conduction edge in the perfect cell, with its atoms at rest, so a negative one is in the gap and a positive one in the band. That edge is at Γ, from a 2×2×2 mesh. Electrons that spread over more than a quarter of the atoms are the band's, and give no value. Atoms' shares and charges, lengths and harmonic wavenumbers are r²SCAN's. A free energy adds the ideal gas and three modes for each atom that comes or goes, and no other change in the film's vibrations or edges. To see whether the glass itself had relaxed, each full shell's form was undone, with any missing O put back in the best of up to 25 holes. A form one hop away wasn't, and may include such a gain. It's the end of one of the lowest few hops, and others may end lower. In, Ga and Zn count as bonded to O within 2.65, 2.35 and 2.5 Å, and to H within 2.45, 2.2 and 2.25. A bond to O is broken or made if it passes that by 0.15 Å on both sides. Coordinates are in Å from the O, the vacant site, the H or the middle of two H.", "film's_making": "The film is modelled by 7 cubic, periodic and stoichiometric cells of 162 atoms, with no surface and no hydrogen of their own. A learned potential cooled each from a melt, at 10 K/ps from 1,900 to 700 K, at no pressure. 3 more of this film's cells were dropped for beginning to crystallise. r²SCAN relaxed the cells to zero pressure, though a cube keeps a shear stress of about 1 GPa, and aged them: it put a vacancy (neutral, and +2) or a proton at each O, or a hydride beside each metal atom, relaxed, undid that and relaxed again, and kept any form that was over 0.04 eV lower with no O–O or metal–metal bond. A wider search can still find lower ones. A sputtered or ALD film isn't made so, and its structure may differ.", "known_errors": "At 34 sites r²SCAN's search was repeated with twice the effort and another seed. Of their 60 forms, 49 kept their energy within 0.05 eV. Seven came out lower, by up to 0.4 eV (about 30% of r²SCAN's gap), and four higher, by up to 0.75. Forms in five compositions were relaxed again in cells eight times as large, in r²SCAN at the lower cutoff and with no new search. Some bare vacancies then gave their electrons to the band, and fell by 0.4 to 1.5 eV (30% of r²SCAN's gap or more), so the small cell can hold forms that a film wouldn't. They were all three neutral ones whose filled level lay within 0.3 eV of the conduction edge, three of 13 from there to 0.7, and seven of nine at +1 within 0.6, but none of 13 deeper forms. With electrons kept at the defect, 39 levels moved by 0.05 eV (root mean square; 4% of that gap), and 81 formation energies by 0.06, but 20 others, in which more than five atoms move over 0.5 Å, by 0.18 (15%). At the same structures, 16 r²SCAN levels differed in VASP by 0.04 eV, and 40 formation energies by 0.07 (root mean squares; 3 and 5% of the gap). From each method's conduction edge, 29 levels lay on average 0.57 eV higher in r²SCAN than in the RPA with G₀W₀'s edge, and 0.40 higher in HSE06 (19 and 14% of G₀W₀'s gap). DD-PBE0's and HISS's differed from the RPA's by 2 and 5% of it (root mean squares), though their gaps are 17% wider. Those tests were made before the hydroxyl was searched at −1. With about twice the starts its energy stayed within 0.05 eV at 17 of 24 sites, fell at six, by up to 0.3 eV (about 25% of r²SCAN's gap), and rose at one, by 0.4. A site then also starts from the whole cell's other minima, which lowered about one in eight, by a median of 0.3 eV and up to 1.2. Others may be missed by as much. In cells eight times as large, 20 forms with two electrons trapped beside one H were relaxed again too. Five of the nine whose filled level lay over r²SCAN's conduction edge or within 0.3 eV of it gave them to the band, but none of 11 deeper ones. With their electrons kept, their levels moved by 0.05 eV (root mean square; 3% of r²SCAN's gap). With the hydroxyl, 13 r²SCAN levels differed in VASP by 0.02 eV (2% of the gap), and 11 lay on average 0.57 eV over the RPA's, HSE06's 0.36 over, DD-PBE0's 0.04 under and HISS's 0.06 over (19, 12, 1 and 2% of G₀W₀'s gap). The correction for images puts its whole charge at the H, which by a model of two point charges lowers its level by about 0.02 eV.", "lab_check": "We found no measured thermodynamic level or formation energy of this defect in an amorphous film, so those and their trends with composition are unchecked. r²SCAN and HSE06 make H a shallow donor in crystalline ZnO, In₂O₃ and β-Ga₂O₃, as H or muonium is observed to be, while DD-PBE0 and HISS put its (+1/−1) level 0.3 eV under β-Ga₂O₃'s conduction edge. In dense amorphous InGaZnO₄ each method makes the lowest H⁺ stabler than the lowest H⁻ up to the conduction edge, in all eight cells, and in HSE06 no neutral atom was stable at any of 58 sites, as measured carriers and muons imply. A hydroxyl beside two trapped electrons, which was searched after that check, is stabler than the cell's lowest H⁺ at the edge in one of them in DD-PBE0 and HISS, and in none in r²SCAN or HSE06. With no bar set, H⁻'s filled level there (at the 50 or so sites where it stood out from the valence band) was on average 27% shallower in HSE06 than a measured state that grows with H but may be OH's, and 3 to 6% deeper in HISS and DD-PBE0. Five of hydrogen's harmonic wavenumbers in crystalline ZnO and In₂O₃ were 5.3% from measured ones in r²SCAN (root mean square, with the stretches' anharmonicity taken out), which just misses our bar of 5%. HSE06's gap of amorphous InGaZnO₄ is 21% under measured ones, and DD-PBE0's and HISS's are 8 to 9% over.", "cell": {"atoms": "In24 Ga12 Zn36 O90", "side_Å": 12.69, "film's_density_g/cm³": 6.06}, "site": "cell 3, site 74, an O that was chosen at random, apart from its cell's others", "cell's_gap_eV": {"r²SCAN": 1.1, "HSE06": 2.27, "DD-PBE0": 3.06, "HISS": 3.16, "HSE06, relaxed": 2.33}, "calculated_static_permittivity_in_the_correction": 14.4, "charges": [{"charge": "+1", "starting_structures": "58, of which 9 went to another place or bonding", "hydrogen_is": "a hydroxyl", "hydrogen": [{"nearest_O_Å": 0.972, "next_O_Å": 2.11, "between_those_O_Å": 3.04, "nearest_O's_metals": "Ga at 2.04 Å (5 O), Zn at 2.17 Å (6 O), In at 2.36 Å (5 O)", "Bader_charge_e": 0.58}], "from_the_chosen_site_Å": 2.78, "film's_change": {"furthest_move": "In by 0.47 Å", "bonds_broken": "1 In–O"}, "atoms_within_3.5_Å_xyz": "H 0.00 0.00 0.00; O -0.02 -0.01 0.97; O 0.51 -0.52 -1.98; Ga -0.60 1.84 1.59; In 1.47 -1.94 -0.63; O -0.46 -2.64 -0.04; O 0.18 2.82 0.11; Ga -1.03 0.19 -2.64; Zn 1.64 -0.15 2.35; In -0.64 -2.07 1.94; O -2.48 -0.26 -1.53; O -2.38 1.31 1.48; Zn -1.88 -2.13 -1.23; O 2.38 -1.93 1.23; O 2.92 1.13 1.11; O 0.47 1.45 3.08; Zn -3.31 0.94 -0.18; Zn 3.37 0.63 -0.67", "H's_wavenumbers_cm⁻¹": [3599, 992, 620], "formation_energy_eV": {"r²SCAN": -0.72, "HSE06": -0.56, "DD-PBE0": -0.22, "HISS": -0.26, "HSE06, relaxed": -0.52}, "of_which_the_images'_correction_in_r²SCAN_eV": 0.1, "to_add_for_a_free_energy_eV": {"for its H, against 0.05 bar of H₂": {"100 °C": 0.44}}}, {"charge": "0", "searched_without": "any start from the hydroxyl beside trapped electrons, which with one electron may be a form too, and the lowest", "starting_structures": "2, of which 1 trapped their charge elsewhere in the film and 1 gave electrons to the conduction band", "no_form": "r²SCAN found none here, and the hybrids weren't tried."}, {"charge": "−1", "searched_as": "H⁻ on metal", "starting_structures": "45, of which 7 went to another place or bonding and 7 gave electrons to the conduction band", "hydrogen_is": "H on metal", "hydrogen": [{"nearest_O_Å": 2.633, "its_metals": "Ga at 1.61 Å (3 O), In at 2.07 Å (4 O)", "Bader_charge_e": -0.42}], "from_the_chosen_site_Å": 2.6, "film's_change": {"furthest_move": "O by 1.96 Å", "move_over_0.5_Å": "1 O", "bonds_broken": "1 In–O and 1 Ga–O", "bonds_made": "1 In–O"}, "atoms_within_3.5_Å_xyz": "H 0.00 0.00 0.00; Ga -0.21 -1.55 -0.37; In 1.63 1.13 -0.59; O 0.51 1.00 -2.38; O 0.93 0.85 2.34; O -1.71 -2.12 0.60; O 1.27 -2.51 -0.02; In -1.46 0.35 -2.43; O -0.52 -1.78 -2.21; O -1.89 1.96 -0.96; O 3.19 0.28 0.60; Zn -2.53 -0.99 1.99; O 1.19 3.22 -0.28", "H's_wavenumbers_cm⁻¹": [1702, 851, 642], "formation_energy_eV": {"r²SCAN": 1.14, "HSE06": 1.11, "DD-PBE0": 0.76, "HISS": 0.82, "HSE06, relaxed": 1.08}, "of_which_the_images'_correction_in_r²SCAN_eV": 0.1, "a_lower_form_one_hop_away": {"hop": "from H on metal to a hydroxyl", "barrier_in_r²SCAN_eV": 1.26, "formation_energy_eV": {"r²SCAN": 0.63, "HSE06": 0.52, "DD-PBE0": 0.17, "HISS": 0.31, "HSE06, relaxed": 0.49}}, "to_add_for_a_free_energy_eV": {"for its H, against 0.05 bar of H₂": {"100 °C": 0.31, "250 °C": 0.43}}}, {"charge": "−1", "searched_as": "a hydroxyl beside two trapped electrons", "starting_structures": "101, of which 49 gave electrons to the conduction band, 6 went to another place or bonding and 4 trapped their charge elsewhere in the film", "hydrogen_is": "a hydroxyl", "hydrogen": [{"nearest_O_Å": 0.97, "next_O_Å": 2.23, "between_those_O_Å": 2.78, "nearest_O's_metals": "Zn at 1.95 Å (4 O), Zn at 2.03 Å (5 O), In at 2.40 Å (5 O)", "Bader_charge_e": 0.59}], "trapped_electrons": {"of_the_highest_filled_level": "In with 5 O has 18% (and gains 0.60 e), Zn with 3 O has 16% (and gains 0.38 e)", "closest_of_those_metals": "In–Zn at 2.70 Å, against 3.29 in the perfect film"}, "from_the_chosen_site_Å": 2.86, "film's_change": {"furthest_move": "O by 1.16 Å", "move_over_0.5_Å": "1 O, 1 Zn and 1 In", "bonds_broken": "1 Zn–O", "bonds_made": "4 Zn–O"}, "atoms_within_3.5_Å_xyz": "H 0.00 0.00 0.00; O 0.06 0.83 0.50; O -0.59 0.24 -2.14; Zn -1.71 1.32 1.18; Zn 1.84 0.79 1.47; In 0.86 2.12 -1.35; Ga -2.23 -0.33 -1.42; O 1.23 -1.64 -1.72; O -2.22 -1.59 -0.08; O 2.54 -1.13 1.18; O 2.80 1.06 -0.43; Zn -1.03 -2.86 0.92; O -3.01 0.98 -0.27; In 3.05 -0.89 -1.14; O 1.24 -0.15 3.25", "H's_wavenumbers_cm⁻¹": [3670, 954, 627], "trapped_electrons'_Kohn–Sham_level_eV": {"r²SCAN": 0.14, "HSE06": -0.32, "DD-PBE0": -1.02, "HISS": -0.69, "HSE06, relaxed": -0.57}, "formation_energy_eV": {"r²SCAN": 0.85, "HSE06": 0.66, "DD-PBE0": 0.34, "HISS": 0.52, "HSE06, relaxed": 0.62}, "of_which_the_images'_correction_in_r²SCAN_eV": 0.08, "to_add_for_a_free_energy_eV": {"for its H, against 0.05 bar of H₂": {"100 °C": 0.44}}, "relaxed_at_+1,_in_r²SCAN_at_the_lower_cutoff": {"over_the_form_given_at_+1_eV": 0.02, "film's_furthest_atom_from_its_first_place_Å": 0.35}}], "level_(+1/−1)_from_the_conduction_edge_eV": {"r²SCAN": 0.78, "HSE06": 0.61, "DD-PBE0": 0.28, "HISS": 0.39, "HSE06, relaxed": 0.57}, "that_level_with_each_form_at_−1_eV": {"searched as H⁻ on metal": {"r²SCAN": 0.93, "HSE06": 0.83, "DD-PBE0": 0.49, "HISS": 0.54, "HSE06, relaxed": 0.8}, "searched as a hydroxyl beside two trapped electrons": {"r²SCAN": 0.78, "HSE06": 0.61, "DD-PBE0": 0.28, "HISS": 0.39, "HSE06, relaxed": 0.57}}, "that_level_with_the_lower_forms_one_hop_away_eV": {"r²SCAN": 0.68, "HSE06": 0.54, "DD-PBE0": 0.2, "HISS": 0.29, "HSE06, relaxed": 0.5}, "stable_charge_at_the_conduction_edge,_before_any_hop": {"r²SCAN": "+1", "HSE06": "+1", "DD-PBE0": "+1", "HISS": "+1", "HSE06, relaxed": "+1"}, "those_methods_agree_on_it": true, "repeats": [{"method": "r²SCAN in VASP 6.6.1, with its usual PAW potentials (In_d, Ga_d, Zn, O and H), at 600 eV and at the same k-point and structures. Where a filled level lies within 0.5 eV of the conduction edge, the lower of a singlet and a triplet is taken. A charged cell's PBEsol start warns of BRMIX, as it begins from neutral atoms. The gases, the alignment, the gap and the edge are VASP's own, the last two from a run at Γ alone.", "cell's_gap_eV": 1.08, "formation_energy_by_charge,_with_the_first_form_at_−1_eV": {"+1": -0.68, "−1": 1.1}, "level_(+1/−1)_with_the_first_form_at_−1,_from_the_conduction_edge_eV": 0.89}], "notes": ["In the first form at −1, the film doesn't go back once the defect is undone, but in r²SCAN stays 1.08 eV over where it began.", "In the second form at −1, in r²SCAN, the highest filled level lies over the conduction edge or within 0.3 eV of it, so in a larger cell the band may take its electrons."], "note_on_the_runs": "A run of rough relaxations has up to four, with the time of all and the steps of the longest.", "run_times": ["rough r²SCAN relaxations of a search, in our DFT code, 60 runs (162 to 163 atoms): 70 to 2,457 s each on 4 vCPUs (AMD EPYC, Intel Xeon).", "relaxations with a learned potential, and not DFT, 2 runs (163 atoms): 6 to 7 s each on one shared H100.", "r²SCAN relaxation and single point, in our DFT code, 5 runs (162 to 163 atoms): 152 to 362 s each on 8 vCPUs (AMD EPYC, Intel Xeon).", "single points in HSE06, DD-PBE0, HISS, with the search for lower states, in our DFT code, 4 runs (162 to 163 atoms): 40 to 82 s each on one H100.", "HSE06 relaxation and single point, in our DFT code, 4 runs (162 to 163 atoms): 23 to 28 s each on one H100.", "r²SCAN force constants by finite differences, in our DFT code, 3 runs (163 atoms): 263 to 1,175 s each on 8 vCPUs (AMD EPYC, Intel Xeon).", "the molecule H₂ in each method, in our DFT code (2 atoms): 46 s on one H200.", "single points in r²SCAN, HSE06, DD-PBE0, HISS, with the search for lower states, in our DFT code (162 atoms): 111 s on one H100.", "single points in HSE06, with the search for lower states, in our DFT code (162 atoms): 37 s on one H100."]}